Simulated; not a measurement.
{"formula": "AlP", "space_group": "P6_3/mmc", "property": "band gap", "method": {"name": "HSE06, without phonons or spin–orbit coupling", "program": "dft", "known_error": "In our tests HSE06 closed several narrow gaps, of up to 0.3 eV, and an optical one of 0.75 eV. A zero can also be false where the real crystal has a lower symmetry."}, "structure": {"cell": {"a": 3.598, "c": 5.705}, "sites": [["Al", "2a", 0, 0, 0], ["P", "2c", "1/3", "2/3", 0.25]], "relaxed_in": "r²SCAN", "starting_structure": "a calculated one from the Materials Cloud three-dimensional crystals database, as copied in the data set Massive Atomic Diversity"}, "values": {"band_gap_eV": 0.0}, "measured": ["Measured on AlP (zincblende, F-43m): band gap 2.42 eV (300 K, indirect).", "Measured on AlP (phase not stated): band gap 2.45 eV (approximate).", "Measured on AlP (sphalerite, F-43m): band gap 2.5 eV (298 K)."], "ground_state": {"method": "r²SCAN", "program": "dft", "energy_above_hull_meV_per_atom": 309, "band_gap_eV": 0.0, "magnetic_order": "none"}, "notes_on_the_results": {"notes": ["The remaining notes are on the crystal's structure and ground state.", "The crystal lies 309 meV per atom above another structure of this formula, a measured one (COD 9008831) in space group F-43m."]}, "run_times": {"this_property": ["HSE06 single point with band energies (4 atoms, 320 k-points, bands at 3 k-points): 25 s on 16 vCPUs (Intel Xeon)."]}}